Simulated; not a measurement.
{"formula": "Sn2GeTe3", "space_group": "P-3m1", "property": "effective masses", "method": {"name": "r²SCAN+rVV10 without spin–orbit coupling or phonons, as the bare bands' conductivity masses, averaged over each edge's carriers at 300 K", "program": "The DFT code and BoltzTraP2 26.3.1", "known_error": "In our tests on two lead chalcogenides, of whose gaps spin–orbit coupling takes much, masses without it were about four times the measured ones or more."}, "notes": ["A carrier's mass is the harmonic mean over directions.", "The distance to the next band is the least at one k-point, among the states within 0.1 eV of the edge.", "The remaining notes are on the crystal's structure and ground state.", "The ground state's two gaps alone don't show whether spin–orbit coupling has inverted the bands."], "caution": "Some of these results are doubtful; see the notes after them.", "values": {"electron_mass_mₑ": 0.13, "electron_masses_by_direction_mₑ": {"in the ab plane": 0.16, "along c": 0.098}, "electron_density_of_states_mass_mₑ": 1.4, "effective_density_of_conduction_states_at_300_K_per_cm3": 4.2e+19, "conduction_bottom_at": "L", "distance_to_the_next_conduction_band_eV": 0.0, "hole_mass_mₑ": 0.024, "hole_masses_by_direction_mₑ": {"in the ab plane": 0.018, "along c": 0.063}, "hole_density_of_states_mass_mₑ": 0.029, "effective_density_of_valence_states_at_300_K_per_cm3": 1.2e+17, "valence_top_at": "A", "distance_to_the_next_valence_band_eV": 1.06}, "structure": {"cell": {"a": 4.376, "c": 10.744}, "sites": [["Sn", "2d", "1/3", "2/3", 0.3258], ["Ge", "1a", 0, 0, 0], ["Te", "1b", 0, 0, 0.5], ["Te", "2d", "1/3", "2/3", 0.8475]], "relaxed_in": "r²SCAN+rVV10", "starting_structure": "a calculated one from the Materials Project"}, "ground_state": {"method": "r²SCAN+rVV10", "program": "dft", "energy_above_hull_meV_per_atom": 21, "magnetic_order": "none"}, "notes_on_the_results": {"notes": ["Spin–orbit coupling, which is left out, takes much of HSE06's gap, so the real masses may be far from these, and even several times lighter.", "HSE06 puts the conduction bottom at A, so the electrons' masses may differ from these.", "With spin–orbit coupling HSE06 leaves little or no gap, so the real crystal may be a semimetal without these band edges.", "The interpolation failed our checks on a uniform k-mesh of 400 points, so these masses are from one of 882, with any finer points near the band edges.", "The remaining notes are on the crystal's structure and ground state.", "Learned potentials relaxed some other structures of this formula and put them higher, and DFT didn't calculate them, so one may still be lower.", "In r²SCAN+rVV10, a gap as narrow as this crystal's is often half the real one, or less."]}, "run_times": {"this_property": ["r²SCAN+rVV10 single point with band energies, 3 runs (6 atoms, 144 k-points): from 7 s (bands at 1 k-point) to 12 s (bands at 96 k-points) on 4 vCPUs (AMD EPYC), summing to 28 s.", "r²SCAN+rVV10 single point with band energies, 10 runs (6 atoms, 144 k-points): from 9 s (bands at 275 k-points) to 27 s (bands at 762 k-points) on 16 vCPUs (AMD EPYC), summing to 2.3 min.", "BoltzTraP2, band interpolation and Boltzmann transport (6 atoms, 4 bands, 766 irreducible k-points): 36 s on 4 vCPUs (AMD EPYC).", "BoltzTraP2, band interpolation and Boltzmann transport (6 atoms, 4 bands, 2,175 irreducible k-points): 2.3 min on 32 vCPUs (AMD EPYC).", "Together these used 1.9 vCPU-hours."]}}